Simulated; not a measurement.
{"formula": "Rb2Pu2O7", "space_group": "Imma", "property": "relaxed structure and formation energy", "method": {"name": "r²SCAN", "program": "dft", "known_error": "On compounds of Pa to Cm in our tests, with or without rVV10, it missed over 50 measured formation enthalpies by 0.07 to 0.08 eV per atom and 147 volumes by 2.2% on average."}, "notes": ["A learned potential took the relaxation's first steps, and DFT finished it. No distortion of lower symmetry was looked for, except any that an order of spins or orbitals brings, so the crystal may be unstable against one.", "The values with spin–orbit coupling rest on a further run, with no atom moved and the spins started along c. All the others leave it out. With Pa to Cm we haven't tested the coupling's effect on the formation energy against measurement, and it can differ much between functionals and between programs.", "The hull is built from a list of measured and predicted phases of these elements, in the same method. Most of those were relaxed by a learned potential and then loosely by DFT, which in a few left the potential's cell as it was.", "In our tests the cohesive energies of Th to Cm missed by up to 1 eV per atom.", "The density takes Pu's mass number as 244.", "A label such as Rb1 counts that element's sites, in the structure's order.", "The formation energy is relative to bcc Rb, distorted δ-Pu (not its usual form, antiferromagnetic in r²SCAN, unlike the real metal) and O₂ molecules.", "A partly filled 5f shell has several states in r²SCAN, and a calculation can end in one that is up to 0.1 eV per atom above the lowest, with another gap and another ranking of the magnetic orders.", "The moments on plutonium are the spins alone, without the orbital moment, which opposes the spin and is usually as large or larger. The real moments on plutonium, and their order, may be quite different, or they may vanish.", "Plutonium has no stable isotope, so this crystal is radioactive.", "Its two gaps alone don't show whether spin–orbit coupling has inverted the bands.", "With spin–orbit coupling a gap in r²SCAN is usually too narrow, unless the bands are inverted, so it needn't be nearer the real one than the gap without.", "r²SCAN can choose the wrong magnetic order, or give one to a crystal that really has none."], "structure": {"cell": {"a": 8.35, "b": 11.046, "c": 8.328}, "sites": [["Rb", "4a", 0, 0, 0], ["Rb", "4c", 0.25, 0.25, 0.25], ["Pu", "4b", 0, 0, 0.5], ["Pu", "4d", 0.25, 0.25, 0.75], ["O", "4e", 0, 0.25, 0.813], ["O", "8h", 0, 0.0843, 0.3119], ["O", "16j", 0.2109, 0.1263, 0.5881]], "relaxed_in": "r²SCAN", "before_relaxation": {"source": "a calculated one from the Alexandria database", "space_group": "Imma", "cell": {"a": 8.163, "b": 11.239, "c": 8.472}, "sites": [["Rb", "4a", 0, 0, 0], ["Rb", "4c", 0.25, 0.25, 0.25], ["Pu", "4b", 0, 0, 0.5], ["Pu", "4d", 0.25, 0.25, 0.75], ["O", "4e", 0, 0.25, 0.8305], ["O", "8h", 0, 0.0813, 0.3099], ["O", "16j", 0.1963, 0.1224, 0.5859]]}}, "values": {"formation_energy_eV_per_atom": -2.588, "energy_above_hull_meV_per_atom": 25, "cohesive_energy_eV_per_atom": 5.12, "band_gap_eV": 0.63, "gap_is_direct": true, "least_direct_gap_eV": 0.63, "density_g_per_cm3": 6.67, "volume_Å3_per_atom": 17.46, "magnetic_order": "ferrimagnetic", "kind_of_order_is_decided_in_this_method": true, "net_moment_μB_per_formula_unit": 3.0, "formation_energy_with_spin_orbit_eV_per_atom": -2.66, "band_gap_with_spin_orbit_eV": 0.22, "dimensions_of_bonding": 3, "is_polar": false, "nearest_neighbours_Å": {"Pu–O": 1.82, "Rb–O": 2.76}, "neighbours": {"Rb1": "8 O (2 at 2.76, 4 at 2.88 and 2 at 3.17 Å) [RbO₈ hexagonal bipyramid]", "Rb2": "8 O (4 at 2.82 and 4 at 3.15 Å)", "Pu1": "6 O (2 at 1.82 and 4 at 2.36 Å, the nearest two 180° apart) [PuO₆ octahedron, uneven bonds, angles 84 to 96°]", "Pu2": "6 O (4 at 1.95 and 2 at 2.15 Å) [PuO₆ octahedron, uneven bonds]", "O1": "2 Pu at 2.15 Å (152° apart) and 2 Rb at 3.17 Å", "O2": "1 Pu at 1.82 Å and 3 Rb (1 at 2.76 and 2 at 2.82 Å)", "O3": "2 Pu at 1.95 and 2.36 Å (139° apart) and 2 Rb at 2.88 and 3.15 Å"}, "lowest_mixture_of_other_formulas": [{"formula": "RbPuO4", "space_group": "P2_1/c", "share_of_atoms": 0.545, "formation_energy_eV_per_atom": -2.411, "structure_is_by_analogy": true}, {"formula": "Rb2PuO4", "space_group": "I4/mmm", "share_of_atoms": 0.318, "formation_energy_eV_per_atom": -2.46, "structure_is_from": "the Materials Project"}, {"formula": "PuO2", "space_group": "Fm-3m", "share_of_atoms": 0.136, "formation_energy_eV_per_atom": -3.581, "structure_is_from": "the Materials Project"}], "energy_above_that_mixture_meV_per_atom": -2}, "notes_on_the_results": {"notes": ["Through its 6 O, Pu1 shares corners with 4 Pu (Pu–O–Pu 139°). Through its 6 O, Pu2 shares corners with 6 Pu (Pu–O–Pu 139 to 152°). That count leaves out Rb.", "The crystal lies 25 meV per atom above another structure of this formula, one built by analogy with a form of Rb₂U₂O₇, in space group P-1. That structure has a formation energy of −2.613 eV per atom and 17.4 Å³ per atom, and is listed with 22 atoms in its primitive cell. On its own mesh of k-points, that structure's gap is 0.6 eV in r²SCAN (a full calculation may find another magnetic order, and a gap that differs by about 1 eV).", "The band gap is direct, at the zone-boundary point k = (0, 1, 0). Both edges of the gap belong to the majority spin. r²SCAN puts the filled 5f levels of plutonium too high and the empty ones too low, so the real gap may be much wider than r²SCAN's, as it was by 1.5 to 2 eV in our tests of three dioxides. Here k is in the reciprocal axes of the conventional cell."]}, "run_times": {"relaxation_and_ground_state": ["The learned potential PET-OMat, first guess at the structure, which DFT may not use (22 atoms): 9 s on 4 vCPUs (AMD EPYC).", "r²SCAN single point, 2 runs (22 atoms): 32 s (4×4×4 k-mesh, light settings) and 49 s (3×3×3 k-mesh, spin-polarised) on 4 vCPUs (AMD EPYC).", "r²SCAN single point, 29 runs (spin-polarised): from 15 s (22 atoms, 4×4×4 k-mesh, light settings) to 6.7 min (44 atoms, 32 k-points, light settings) on 16 vCPUs, summing to 56 min.", "r²SCAN relaxation, 4 runs (22 atoms, 4×4×4 k-mesh): from 97 s (spin-polarised, 5 steps) to 6.4 min (spin-polarised, 11 steps) on 16 vCPUs, summing to 13 min.", "r²SCAN single point with band energies, 3 runs (22 atoms, spin-polarised): from 40 s (3×3×3 k-mesh, bands at 15 k-points) to 2.4 min (5×5×5 k-mesh, bands at 119 k-points) on 16 vCPUs, summing to 3.9 min.", "r²SCAN+SOC single point with band energies, 2 runs (22 atoms, 3×3×3 k-mesh): 6.1 min (bands at 15 k-points) and 18 min (with a search for the band edges over many further k-points) on 16 vCPUs (Intel Xeon).", "Together these used 26 vCPU-hours."]}}